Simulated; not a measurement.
{"formula": "Na2CuSb2", "space_group": "C2/m", "property": "orbital make-up of the electronic states", "method": {"name": "r²SCAN+rVV10, with Löwdin's projections of the states", "program": "our DFT code", "known_error": "In our tests on 61 crystals, our DFT code and VASP agreed within 0.05 eV on a centre and 1 point on a share nine times in ten, but another choice of orbitals often changes a share by 10 to 60% of itself, and typically moves a centre by 0.1 eV, or by 0.3 for an early metal's d and 0.7 for a metal's p."}, "notes": ["Our DFT code projects the states on free atoms' orbitals, made orthogonal by Löwdin's method, and our own script averages over energy, so counts and shares are approximate.", "A shell's centre is the mean energy of the middle 80% of its filled states, over all its element's atoms, and its marks are the means around their 10% and 90% points. Its count includes its share of the bonds, so a formally empty shell has one too.", "Energies are from the Fermi level, and states are counted down to −12 eV, or −17 for Sb 5s and Sb 5p. A shell may have gaps between its marks, so its centre is a mean and needn't be a level. Weight in a distant band can pull a mark far out, and the centre too.", "Densities of states are of both spins, and are converged to about 5%, except beside narrow peaks and in dips. Those at the Fermi level are averaged over about 0.1 eV, so beside a steep edge they take in its tail.", "The rest of the states lies in shells that aren't named, such as most elements' outer s, or in no orbital, as between the atoms. Most metals' empty p shells aren't projected on, so their neighbours' counts and shares take in part of that weight.", "These states are calculated without spin–orbit coupling, which would split Sb 5p."], "values": {"filled_shells": {"Cu 3d": {"electrons_per_atom": 9.8, "centre_eV": -2.89, "lower_mark_eV": -3.6, "upper_mark_eV": -1.9}, "Sb 5s": {"electrons_per_atom": 1.7, "centre_eV": -9.23, "lower_mark_eV": -10.7, "upper_mark_eV": -5.1}, "Sb 5p": {"electrons_per_atom": 4.0, "centre_eV": -2.46, "lower_mark_eV": -4.9, "upper_mark_eV": -0.5}}, "states_at_the_fermi_level_per_eV_per_atom": 0.29, "mean_states_per_eV_per_atom_in_ranges_from_the_fermi_level": {"−1.5 to 0 eV": 0.47, "−0.3 to 0 eV": 0.36, "0 to 0.3 eV": 0.25, "0 to 1.5 eV": 0.17}, "shares_at_the_fermi_level_percent": {"Sb 5p": 77, "Cu 3d": 11, "Sb 5s": 2, "the rest": 9}, "states_at_the_fermi_level_per_eV_per_atom_of_its_element": {"Cu 3d": 0.17, "Sb 5s": 0.017, "Sb 5p": 0.56}}, "structure": {"cell": {"a": 11.2, "b": 4.549, "c": 10.847, "beta": 119.47}, "sites": [["Na", "4i", 0.0057, 0, 0.1757], ["Na", "4i", 0.1886, 0, 0.6028], ["Cu", "4i", 0.2789, 0, 0.1414], ["Sb", "4i", 0.3531, 0, 0.9387], ["Sb", "4i", 0.4886, 0, 0.6239]], "relaxed_in": "r²SCAN+rVV10", "starting_structure": "a calculated one from the Alexandria database"}, "ground_state": {"method": "r²SCAN+rVV10", "program": "our DFT code", "energy_above_hull_meV_per_atom": 31, "magnetic_order": "none"}, "notes_on_the_results": {"notes": ["Within 1.5 eV of the Fermi level the density of states, per eV and atom and averaged over about 0.1 eV, is highest (0.57) at −1.05 eV. Within 1.5 eV of the Fermi level it is lowest (0.071) at +1.10 eV."]}, "run_times": {"this_property": ["Our DFT code, r²SCAN+rVV10 single point with density of states (10 atoms, 9×9×9 k-mesh, 16×16×16 k-mesh for the density of states): 2.8 min on 16 vCPUs (Intel Xeon)."]}}